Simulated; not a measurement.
{"formula": "SrSn(PO4)2", "space_group": "C2/c", "property": "electric field gradients and quadrupole couplings", "method": {"name": "r²SCAN", "program": "dft", "known_error": "In our tests on 74 crystals, 83 quadrupole couplings of various elements lay typically 10% from the measured ones, and within 25% four times in five, though small ones can be far off."}, "notes": ["The gradients are for atoms at rest. Vzz is the tensor's principal value of largest size. A coupling is the size of eQVzz/h, for the isotope's tabulated quadrupole moment Q (Stone, IAEA, INDC(NDS)-0833, 2021). A site's number counts its element's sites in the structure's order.", "Spin–orbit coupling is left out, which can move the gradients at and beside Sn. In our tests it moved some heavy elements' by next to nothing, and Bi's in Bi₂Se₃ by over half.", "The remaining notes are on the crystal's structure and ground state.", "The gap in r²SCAN is typically 20 to 30% too narrow, by our tests."], "structure": {"cell": {"a": 16.746, "b": 5.239, "c": 8.133, "beta": 115.98}, "sites": [["Sr", "4e", 0, 0.6795, 0.25], ["Sn", "4c", 0.25, 0.25, 0], ["P", "8f", 0.1415, 0.2383, 0.258], ["O", "8f", 0.0513, 0.2801, 0.1013], ["O", "8f", 0.1416, 0.0198, 0.8544], ["O", "8f", 0.1584, 0.459, 0.3983], ["O", "8f", 0.2209, 0.2296, 0.2127]], "relaxed_in": "r²SCAN", "starting_structure": "a measured one from the Crystallography Open Database"}, "values": {"sites": {"Sr": {"Vzz_1e21_V_per_m2": -5.19, "asymmetry": 0.51, "isotope": "87Sr", "quadrupole_coupling_size_MHz": 38.3, "highest_NQR_line_MHz": 6.24}, "Sn": {"Vzz_1e21_V_per_m2": -5.39, "asymmetry": 0.39}, "P": {"Vzz_1e21_V_per_m2": -3.03, "asymmetry": 0.08}, "O1": {"Vzz_1e21_V_per_m2": 7.72, "asymmetry": 0.23, "Vzz_axis": "towards a neighbouring P", "isotope": "17O", "quadrupole_coupling_size_MHz": 4.78, "highest_NQR_line_MHz": 1.42}, "O2": {"Vzz_1e21_V_per_m2": 9.89, "asymmetry": 0.63, "Vzz_axis": "at 18° to its shortest bond (to P)", "isotope": "17O", "quadrupole_coupling_size_MHz": 6.12, "highest_NQR_line_MHz": 1.72}, "O3": {"Vzz_1e21_V_per_m2": 10.7, "asymmetry": 0.41, "Vzz_axis": "at 17° to its shortest bond (to P)", "isotope": "17O", "quadrupole_coupling_size_MHz": 6.61, "highest_NQR_line_MHz": 1.92}, "O4": {"Vzz_1e21_V_per_m2": 11.9, "asymmetry": 0.4, "Vzz_axis": "at 15° to its shortest bond (to P)", "isotope": "17O", "quadrupole_coupling_size_MHz": 7.39, "highest_NQR_line_MHz": 2.15}}}, "ground_state": {"method": "r²SCAN", "program": "dft", "energy_above_hull_meV_per_atom": 0, "magnetic_order": "none"}, "notes_on_the_results": {"notes": ["By Löwdin's projections, O2's p orbital along the axis of Vzz holds 1.53 electrons, and the two across it 1.79 each on average; O3's p orbital along the axis of Vzz holds 1.52 electrons, and the two across it 1.79 each on average; O4's p orbital along the axis of Vzz holds 1.51 electrons, and the two across it 1.81 each on average. These counts move charge from anions to cations, so they compare only between sites with like neighbours, and to about 0.03 electron. They can explain a change of tens of percent in a gradient, but no smaller one."]}, "run_times": {"this_property": ["r²SCAN single point with electric field gradients (24 atoms, 135 k-points): 9 s on 16 vCPUs (AMD EPYC).", "r²SCAN single point (24 atoms, 135 k-points): 11 s on 16 vCPUs (AMD EPYC).", "Together these used 5.3 vCPU-minutes."]}}